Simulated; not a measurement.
{"subject": "A step of wet etching: the Si–As bond of SiH₂(OH)–AsH₂, attacked in water by water, helped by NH₃, with 3 further water molecules", "context": "The cluster is a free molecule that stands for one site of arsenic-doped silicon, with no lattice to hold it. The etchant is met in ammonia and the SC-1 clean. Clusters and etchants are crossed systematically, so this needn't be a workable etch, and one step's rate isn't a film's etch rate.", "cluster_smiles": "O[SiH2:1][AsH2:2]", "etchant_smiles": "[OH2:3].N", "numbered_atoms": "1 is the centre, 2 leaves it, and 3 or an atom like it attacks. Protons on N, O, S and halogens are free to move, so the names are of the starting forms.", "total_charge": 0, "method": {"search": "A learned potential (OrbMol-v2), with a correction for the solvent that we fitted to DFT, searched at random for the complexes, intermediates and saddles, with protons passing directly or by way of the other molecules. It kept only paths on which the named etchant breaks the named bond, though a water may bind the centre too, and which leave the cluster's other bonds whole. So an attack by another of the molecules, on another bond or on a capping group may be faster. Most of that search ran on a quicker network that we taught to copy the potential, which then refined the lowest. All structures are closed shells, so no path by way of radicals, or of the solid's own electrons and holes, was searched.", "structures_and_vibrations": "B3LYP-D4 in PySCF, in a C-PCM continuum of water with SMD's radii (but at least 2 Å for metals), then converged the lowest candidates, followed each saddle downhill to both its ends by relaxations in short steps, and gave the vibrations, by differences of its forces. Its basis is def2-SVP on H to F, and def2-TZVP on heavier atoms without the main groups' f functions, with diffuse functions on N, chalcogens and halogens. Every structure, vibration and energy here is from DFT or beyond. ", "energies": "Final energies are single points by PySCF, in the def2-TZVPD basis with density fitting, in SMD's continuum of water at 25 °C, with SMD18's radii for Br and I and at least 2 Å for each metal. Elements past Kr have def2's scalar-relativistic core potentials, and there is no other relativity, no spin–orbit coupling and no counterpoise correction. The second continuum is C-PCM, with 1.2 times the van der Waals radii (1.32 Å for H, and at least 2.4 Å for metals) and no surface tensions. The values in a vacuum are on the same structures. There most ions with two or more negative charges don't bind their last electrons, which only the basis holds in. CCSD(T) is a composite estimate of its basis limit in a vacuum, with ωB97M-V's solvation energy added: Hartree–Fock in quadruple zeta, MP2's correlation extrapolated from triple and quadruple zeta (both by PySCF), and Psi4's DLPNO-CCSD(T) less its local MP2 in triple zeta, with its normal cut-offs, but for a tight one on pairs and looser ones on triples. The bases are jun-cc-pV(n+d)Z for H, B to F and Al to Cl, cc-pwCVnZ for the d block, and aug-cc-pwCVnZ less its highest diffuse shell for the heavier p block, with core potentials from Cu on. The d block's outer cores and the heavier p block's d shells are correlated, and other cores are frozen. On 14 small reactions of ours, the local approximation was 0.014 eV (0.6% of their mean size) from canonical CCSD(T) on average, and at most 0.04 eV (3%), and bound every complex a little too weakly.", "charges_and_bond_orders": "Charges, Wiberg's bond orders (both in intrinsic atomic orbitals) and frontier levels are ωB97M-V's in SMD. Atoms are numbered by their lines in that point's own structure, and angles are in degrees.", "free_energies": "A free energy adds to each method's energy the zero-point and thermal terms of a rigid rotor and harmonic oscillator, with Grimme's free-rotor entropy for soft modes, at 1 mol/L. Each state is the lowest arrangement that was found for it, with no symmetry number or entropy of conformers, so values are for one bond. Changes of conformer and of hydrogen bonds, the moves of protons away from an intermediate's centre or within the reactants' and products' complexes, and a metal's uptake of water are all taken to be fast.", "barriers_and_rates": "The barrier is the largest rise in free energy along the path, from the separate reactants, their complex, or any intermediate that is reached before that rise's top. B3LYP-D4, with estimated thermal terms, judges which minima off the path are so reached. But where such a minimum seemed deep enough to raise the barrier, and its way in lay within about 30 kJ/mol of that top, ωB97M-V at 25 °C settles it for all methods. Every method's barrier is along the path that is lowest by ωB97M-V, which needn't be its own lowest. Rates are Eyring's, with no tunnelling or recrossing. The continuum is that of pure water at 25 °C at every temperature, which is a rough stand-in for a hot or concentrated bath, and its own entropy is counted in the energy. Bringing molecules together costs a gas's entropy here, so a barrier from the separate reactants probably grows too fast with temperature, by roughly 15 kJ/mol in 100 K, and these rates give no reliable activation energy."}, "known_errors": "These calculations missed their check against measurements, in every method. On 31 measured rates of molecules in water, ωB97M-V's barriers are 13 kJ/mol (17%) off on average, which is over a hundredfold in rate. It orders 49 of 53 clearly different pairs of molecules' rates rightly, but its differences are about as far off as the measured ones are large. Against 19 etch rates of Si, Ge and their compounds, each taken as one site's barrier, it's 27 kJ/mol (30%) off, and orders only 16 of 21 clear pairs rightly, so it doesn't predict selectivities. Its 22 activation energies are 30 kJ/mol (51%) too low on average. No molecule tested an oxidation, fluoride's attack on Si, or any bond of Si or Ge but Si–O, and nothing tested HfO₂, ZrO₂, a low-k film or any III–V compound but AlN. Water's own path also runs in such a bath, so a barrier above water's doesn't mean that this etchant slows the step. In our own tests, three new searches in place of the one, with an earlier and less thorough way of following them up, moved 102 barriers by 4 kJ/mol (6%) on average, 13 of them by over 10, and by at most 26. Converging and vibrating the structures again in a triple-zeta basis on every atom moved 21 smaller cases' barriers by 1.2 kJ/mol (1.4%) on average, and by at most 4. The forces leave out the grid's response. Adding it, on a finer grid, moved 34 structures' free energies by 0.3 kJ/mol on average (0.4% of a typical barrier), and by at most 3.", "separate_reactants": {"about": "The zero of every level is the cluster alone at 1 mol/L, and the etchant together with its waters at 1 mol/L, each in the continuum.", "cluster": {"centre": "Si2", "centre's_charge": 0.97, "centre's_neighbours": [{"atoms": "Si2–As3", "group": "AsH₂, which leaves", "length_ang": 2.373, "bond_order": 0.99, "charge": -0.09}, {"atoms": "Si2–O1", "group": "OH", "length_ang": 1.666, "bond_order": 0.74, "charge": -0.91, "hydrogen_bonds_accepted": 0, "angle_from_the_leaving_atom": 115}, {"atoms": "Si2–H5", "group": "H", "length_ang": 1.487, "bond_order": 0.89, "charge": -0.18, "angle_from_the_leaving_atom": 108}, {"atoms": "Si2–H6", "group": "H", "length_ang": 1.481, "bond_order": 0.92, "charge": -0.17, "angle_from_the_leaving_atom": 110}], "highest_filled_eV": -9.138, "lowest_empty_eV": 1.042}, "etchant_with_its_waters": {"molecules": "NH₃ + 4 H₂O", "highest_filled_eV": -10.638, "imaginary_modes_counted_as_real_per_cm": ["34i"]}}, "mechanism": "associative: the centre takes a new group, and the bond breaks afterwards", "lowest_path_found": [{"point": "the reactants' complex", "molecules": "AsSiH₄O⁻ + NH₄⁺ + 4 H₂O", "free_energy_at_25_C_kJ_per_mol": {"ωB97M-V": 20.0, "PBE0-D3(BJ)": 9.0, "r²SCAN-D4": 5.6, "LC-ωPBE-D3(BJ)": 15.6, "ωB97M-V in C-PCM": 19.4}, "energy_without_thermal_terms_by_ωB97M-V_kJ_per_mol": -42.0, "centre": "Si2", "centre's_charge": 0.97, "centre's_neighbours": [{"atoms": "Si2–As3", "group": "AsH₂, which leaves", "length_ang": 2.394, "bond_order": 0.93, "charge": -0.14}, {"atoms": "Si2–O1", "group": "O", "length_ang": 1.613, "bond_order": 0.89, "charge": -1.03, "hydrogen_bonds_accepted": 3, "angle_from_the_leaving_atom": 115}, {"atoms": "Si2–H10", "group": "H", "length_ang": 1.495, "bond_order": 0.88, "charge": -0.2, "angle_from_the_leaving_atom": 105}, {"atoms": "Si2–H11", "group": "H", "length_ang": 1.496, "bond_order": 0.88, "charge": -0.2, "angle_from_the_leaving_atom": 105}], "imaginary_modes_counted_as_real_per_cm": ["10i"]}, {"point": "saddle 1", "what": "Between the two ends of its descents, Si2–O8 forms and H23 moves from O8 to N5.", "unstable_mode_per_cm": "835i", "that_mode_mostly_changes": ["N5–H23", "O8–H23"], "free_energy_at_25_C_kJ_per_mol": {"ωB97M-V": 52.9, "PBE0-D3(BJ)": 48.4, "r²SCAN-D4": 43.8, "LC-ωPBE-D3(BJ)": 46.6, "ωB97M-V in C-PCM": 54.1}, "energy_without_thermal_terms_by_ωB97M-V_kJ_per_mol": -1.5, "centre": "Si2", "centre's_charge": 0.96, "centre's_neighbours": [{"atoms": "Si2–As3", "group": "AsH₂, which leaves", "length_ang": 2.395, "bond_order": 0.94, "charge": -0.14}, {"atoms": "Si2–O1", "group": "OH", "length_ang": 1.797, "bond_order": 0.52, "charge": -0.87, "hydrogen_bonds_accepted": 2, "angle_from_the_leaving_atom": 92}, {"atoms": "Si2–O8", "group": "OH₂", "length_ang": 1.979, "bond_order": 0.38, "charge": -0.8, "hydrogen_bonds_accepted": 0, "angle_from_the_leaving_atom": 89}, {"atoms": "Si2–H10", "group": "H", "length_ang": 1.486, "bond_order": 0.88, "charge": -0.2, "angle_from_the_leaving_atom": 122}, {"atoms": "Si2–H11", "group": "H", "length_ang": 1.486, "bond_order": 0.89, "charge": -0.2, "angle_from_the_leaving_atom": 118}], "other_changing_bonds": [{"atoms": "N5–H23", "length_ang": 1.304, "bond_order": 0.42}, {"atoms": "O8–H23", "length_ang": 1.203, "bond_order": 0.44}]}, {"point": "intermediate 1", "what": "an adduct", "molecules": "AsSiH₆O₂⁻ + NH₄⁺ + 3 H₂O", "free_energy_at_25_C_kJ_per_mol": {"ωB97M-V": 36.2, "PBE0-D3(BJ)": 32.5, "r²SCAN-D4": 28.3, "LC-ωPBE-D3(BJ)": 38.3, "ωB97M-V in C-PCM": 28.2}, "energy_without_thermal_terms_by_ωB97M-V_kJ_per_mol": -29.2, "centre": "Si2", "centre's_charge": 1.17, "centre's_neighbours": [{"atoms": "Si2–As3", "group": "AsH₂, which leaves", "length_ang": 2.714, "bond_order": 0.55, "charge": -0.45}, {"atoms": "Si2–O1", "group": "OH", "length_ang": 1.744, "bond_order": 0.57, "charge": -0.92, "hydrogen_bonds_accepted": 1, "angle_from_the_leaving_atom": 176}, {"atoms": "Si2–O6", "group": "OH", "length_ang": 1.707, "bond_order": 0.66, "charge": -0.88, "hydrogen_bonds_accepted": 1, "angle_from_the_leaving_atom": 89}, {"atoms": "Si2–H10", "group": "H", "length_ang": 1.486, "bond_order": 0.85, "charge": -0.22, "angle_from_the_leaving_atom": 84}, {"atoms": "Si2–H11", "group": "H", "length_ang": 1.488, "bond_order": 0.85, "charge": -0.22, "angle_from_the_leaving_atom": 84}]}, {"point": "saddle 2", "what": "Between the two ends of its descents, Si2–As3 breaks.", "unstable_mode_per_cm": "57i", "that_mode_mostly_changes": ["Si2–As3"], "free_energy_at_25_C_kJ_per_mol": {"ωB97M-V": 37.5, "PBE0-D3(BJ)": 35.8, "r²SCAN-D4": 31.9, "LC-ωPBE-D3(BJ)": 41.8, "ωB97M-V in C-PCM": 28.8}, "energy_without_thermal_terms_by_ωB97M-V_kJ_per_mol": -29.4, "centre": "Si2", "centre's_charge": 1.23, "centre's_neighbours": [{"atoms": "Si2–As3", "group": "AsH₂, which leaves", "length_ang": 2.932, "bond_order": 0.39, "charge": -0.57}, {"atoms": "Si2–O1", "group": "OH", "length_ang": 1.712, "bond_order": 0.63, "charge": -0.92, "hydrogen_bonds_accepted": 1, "angle_from_the_leaving_atom": 177}, {"atoms": "Si2–O6", "group": "OH", "length_ang": 1.693, "bond_order": 0.67, "charge": -0.88, "hydrogen_bonds_accepted": 1, "angle_from_the_leaving_atom": 85}, {"atoms": "Si2–H10", "group": "H", "length_ang": 1.477, "bond_order": 0.87, "charge": -0.2, "angle_from_the_leaving_atom": 80}, {"atoms": "Si2–H11", "group": "H", "length_ang": 1.48, "bond_order": 0.86, "charge": -0.21, "angle_from_the_leaving_atom": 80}]}, {"point": "intermediate 2", "what": "an intermediate with the bond broken and a new group on the centre", "molecules": "SiH₄O₂ + AsH₂⁻ + NH₄⁺ + 3 H₂O", "free_energy_at_25_C_kJ_per_mol": {"ωB97M-V": 5.9, "PBE0-D3(BJ)": 3.9, "r²SCAN-D4": -2.0, "LC-ωPBE-D3(BJ)": 10.8, "ωB97M-V in C-PCM": -1.9}, "energy_without_thermal_terms_by_ωB97M-V_kJ_per_mol": -58.0, "centre": "Si2", "centre's_charge": 1.36, "centre's_neighbours": [{"atoms": "Si2–As3", "group": "AsH₂, which leaves", "length_ang": 4.359, "bond_order": 0, "charge": -0.67}, {"atoms": "Si2–O1", "group": "OH", "length_ang": 1.65, "bond_order": 0.76, "charge": -0.9, "hydrogen_bonds_accepted": 1, "angle_from_the_leaving_atom": 41}, {"atoms": "Si2–O4", "group": "OH", "length_ang": 1.649, "bond_order": 0.76, "charge": -0.93, "hydrogen_bonds_accepted": 1, "angle_from_the_leaving_atom": 99}, {"atoms": "Si2–H10", "group": "H", "length_ang": 1.479, "bond_order": 0.88, "charge": -0.2, "angle_from_the_leaving_atom": 79}, {"atoms": "Si2–H11", "group": "H", "length_ang": 1.48, "bond_order": 0.88, "charge": -0.2, "angle_from_the_leaving_atom": 144}]}, {"point": "saddle 3", "what": "Between the two ends of its descents, H9 moves from O1 to As3.", "unstable_mode_per_cm": "1234i", "that_mode_mostly_changes": ["O1–H9", "As3–H9"], "free_energy_at_25_C_kJ_per_mol": {"ωB97M-V": 22.1, "PBE0-D3(BJ)": 14.3, "r²SCAN-D4": 1.1, "LC-ωPBE-D3(BJ)": 23.6, "ωB97M-V in C-PCM": 17.1}, "energy_without_thermal_terms_by_ωB97M-V_kJ_per_mol": -32.4, "centre": "Si2", "centre's_charge": 1.34, "centre's_neighbours": [{"atoms": "Si2–As3", "group": "AsH₃, which leaves", "length_ang": 4.121, "bond_order": 0, "charge": -0.39}, {"atoms": "Si2–O1", "group": "O", "length_ang": 1.619, "bond_order": 0.86, "charge": -0.99, "hydrogen_bonds_accepted": 2, "angle_from_the_leaving_atom": 40}, {"atoms": "Si2–O4", "group": "OH", "length_ang": 1.667, "bond_order": 0.72, "charge": -0.93, "hydrogen_bonds_accepted": 1, "angle_from_the_leaving_atom": 102}, {"atoms": "Si2–H10", "group": "H", "length_ang": 1.486, "bond_order": 0.87, "charge": -0.22, "angle_from_the_leaving_atom": 78}, {"atoms": "Si2–H11", "group": "H", "length_ang": 1.488, "bond_order": 0.87, "charge": -0.22, "angle_from_the_leaving_atom": 146}], "other_changing_bonds": [{"atoms": "O1–H9", "length_ang": 1.274, "bond_order": 0.37}, {"atoms": "As3–H9", "length_ang": 1.801, "bond_order": 0.56}]}, {"point": "the products' complex", "molecules": "SiH₃O₂⁻ + AsH₃ + NH₄⁺ + 3 H₂O", "free_energy_at_25_C_kJ_per_mol": {"ωB97M-V": -43.7, "PBE0-D3(BJ)": -39.4, "r²SCAN-D4": -49.9, "LC-ωPBE-D3(BJ)": -41.3, "ωB97M-V in C-PCM": -33.8}, "energy_without_thermal_terms_by_ωB97M-V_kJ_per_mol": -101.0, "centre": "Si2", "centre's_charge": 1.34, "centre's_neighbours": [{"atoms": "Si2–As3", "group": "AsH₃, which leaves", "length_ang": 4.337, "bond_order": 0, "charge": 0.11}, {"atoms": "Si2–O1", "group": "OH", "length_ang": 1.666, "bond_order": 0.72, "charge": -0.96, "hydrogen_bonds_accepted": 0}, {"atoms": "Si2–O4", "group": "O", "length_ang": 1.604, "bond_order": 0.93, "charge": -1.08, "hydrogen_bonds_accepted": 2}, {"atoms": "Si2–H10", "group": "H", "length_ang": 1.492, "bond_order": 0.85, "charge": -0.23}, {"atoms": "Si2–H11", "group": "H", "length_ang": 1.497, "bond_order": 0.83, "charge": -0.26}]}], "barrier": {"at_25_C_kJ_per_mol": {"ωB97M-V": 52.9, "PBE0-D3(BJ)": 48.4, "r²SCAN-D4": 43.8, "LC-ωPBE-D3(BJ)": 46.6, "ωB97M-V in C-PCM": 54.1}, "range_over_the_methods_kJ_per_mol": 10.3, "that_range_as_percent_of_ωB97M-V's_barrier": 19, "by_ωB97M-V_it_runs": "from the separate reactants to saddle 1", "its_parts_by_ωB97M-V_kJ_per_mol": {"energy_in_a_vacuum": 23.0, "the_continuum": -24.5, "zero_point_energy": 2.8, "thermal_enthalpy": -1.2, "minus_T_times_entropy": 52.9}, "the_same_rise_by_the_structures'_B3LYP-D4_kJ_per_mol": 58.0}, "rates": [{"celsius": 25, "barrier_by_ωB97M-V_kJ_per_mol": 52.9, "log10_of_the_rate_per_second_with_1_mol_per_L_of_etchant": {"ωB97M-V": 3.5, "PBE0-D3(BJ)": 4.3, "r²SCAN-D4": 5.1, "LC-ωPBE-D3(BJ)": 4.6, "ωB97M-V in C-PCM": 3.3}, "log10_of_the_dilute_rate_constant_from_the_separate_reactants_by_ωB97M-V_L_per_mol_s": 3.5}, {"celsius": 80, "barrier_by_ωB97M-V_kJ_per_mol": 63.2, "log10_of_the_rate_per_second_with_1_mol_per_L_of_etchant": {"ωB97M-V": 3.5, "PBE0-D3(BJ)": 4.2, "r²SCAN-D4": 4.9, "LC-ωPBE-D3(BJ)": 4.4, "ωB97M-V in C-PCM": 3.3}}], "another_path": {"mechanism": "associative: the centre takes a new group, and the bond breaks afterwards", "points": ["the reactants' complex", {"point": "saddle 4", "what": "Between the two ends of its descents, Si2–O8 forms.", "unstable_mode_per_cm": "70i", "that_mode_mostly_changes": ["Si2–O8"], "free_energy_at_25_C_kJ_per_mol": {"ωB97M-V": 53.8, "PBE0-D3(BJ)": 53.9, "r²SCAN-D4": 50.2, "LC-ωPBE-D3(BJ)": 55.1, "ωB97M-V in C-PCM": 50.5}, "energy_without_thermal_terms_by_ωB97M-V_kJ_per_mol": -3.1, "centre": "Si2", "centre's_charge": 1.04, "centre's_neighbours": [{"atoms": "Si2–As3", "group": "AsH₂, which leaves", "length_ang": 2.465, "bond_order": 0.8, "charge": -0.25}, {"atoms": "Si2–O1", "group": "OH", "length_ang": 1.676, "bond_order": 0.72, "charge": -0.89, "hydrogen_bonds_accepted": 1, "angle_from_the_leaving_atom": 99}, {"atoms": "Si2–O8", "group": "OH₂", "length_ang": 2.164, "bond_order": 0.26, "charge": -0.76, "hydrogen_bonds_accepted": 0, "angle_from_the_leaving_atom": 176}, {"atoms": "Si2–H10", "group": "H", "length_ang": 1.48, "bond_order": 0.88, "charge": -0.2, "angle_from_the_leaving_atom": 100}, {"atoms": "Si2–H11", "group": "H", "length_ang": 1.482, "bond_order": 0.87, "charge": -0.2, "angle_from_the_leaving_atom": 96}]}, {"point": "intermediate 3", "what": "an adduct", "molecules": "AsSiH₇O₂ + NH₃ + 3 H₂O", "free_energy_at_25_C_kJ_per_mol": {"ωB97M-V": 52.3, "PBE0-D3(BJ)": 48.2, "r²SCAN-D4": 44.3, "LC-ωPBE-D3(BJ)": 52.8, "ωB97M-V in C-PCM": 44.1}, "energy_without_thermal_terms_by_ωB97M-V_kJ_per_mol": -9.4, "centre": "Si2", "centre's_charge": 1.07, "centre's_neighbours": [{"atoms": "Si2–As3", "group": "AsH₂, which leaves", "length_ang": 2.513, "bond_order": 0.75, "charge": -0.29}, {"atoms": "Si2–O1", "group": "OH", "length_ang": 1.7, "bond_order": 0.68, "charge": -0.88, "hydrogen_bonds_accepted": 1, "angle_from_the_leaving_atom": 96}, {"atoms": "Si2–O8", "group": "OH₂", "length_ang": 1.932, "bond_order": 0.38, "charge": -0.75, "hydrogen_bonds_accepted": 0, "angle_from_the_leaving_atom": 177}, {"atoms": "Si2–H10", "group": "H", "length_ang": 1.485, "bond_order": 0.86, "charge": -0.21, "angle_from_the_leaving_atom": 92}, {"atoms": "Si2–H11", "group": "H", "length_ang": 1.486, "bond_order": 0.86, "charge": -0.21, "angle_from_the_leaving_atom": 92}]}, {"point": "saddle 5", "what": "Between the two ends of its descents, Si2–As3 breaks and H23 moves from O8 to N5.", "unstable_mode_per_cm": "507i", "that_mode_mostly_changes": ["N5–H23", "O8–H23"], "free_energy_at_25_C_kJ_per_mol": {"ωB97M-V": 48.3, "PBE0-D3(BJ)": 41.3, "r²SCAN-D4": 35.6, "LC-ωPBE-D3(BJ)": 47.0, "ωB97M-V in C-PCM": 39.6}, "energy_without_thermal_terms_by_ωB97M-V_kJ_per_mol": -7.4, "note": "By ωB97M-V, with the thermal terms, it lies under a neighbouring minimum, and so is no barrier from that side.", "centre": "Si2", "centre's_charge": 1.09, "centre's_neighbours": [{"atoms": "Si2–As3", "group": "AsH₂, which leaves", "length_ang": 2.552, "bond_order": 0.7, "charge": -0.33}, {"atoms": "Si2–O1", "group": "OH", "length_ang": 1.704, "bond_order": 0.67, "charge": -0.88, "hydrogen_bonds_accepted": 1, "angle_from_the_leaving_atom": 94}, {"atoms": "Si2–O8", "group": "OH₂", "length_ang": 1.861, "bond_order": 0.43, "charge": -0.79, "hydrogen_bonds_accepted": 0, "angle_from_the_leaving_atom": 177}, {"atoms": "Si2–H10", "group": "H", "length_ang": 1.487, "bond_order": 0.86, "charge": -0.21, "angle_from_the_leaving_atom": 90}, {"atoms": "Si2–H11", "group": "H", "length_ang": 1.488, "bond_order": 0.86, "charge": -0.22, "angle_from_the_leaving_atom": 90}], "other_changing_bonds": [{"atoms": "N5–H23", "length_ang": 1.378, "bond_order": 0.36}, {"atoms": "O8–H23", "length_ang": 1.144, "bond_order": 0.49}]}, "intermediate 2", "saddle 3", "the products' complex"], "barrier_at_25_C_kJ_per_mol": {"ωB97M-V": 53.8, "PBE0-D3(BJ)": 53.9, "r²SCAN-D4": 50.2, "LC-ωPBE-D3(BJ)": 55.1, "ωB97M-V in C-PCM": 50.5}}, "net_reaction": {"about": "That bond's reaction with the neutral reagent, between separate molecules in the continuum with no explicit water, each at 1 mol/L but for water, which is pure. Against eight measured equilibria, ωB97M-V's net reactions are 28 kJ/mol (109%) too favourable for the four in which HF replaces a borate's OH, and 6 (47%) off on average for the rest.", "smiles": "O + O[SiH2][AsH2] >> O[SiH2]O + [AsH3]", "free_energy_at_25_C_kJ_per_mol": {"ωB97M-V": -82.7, "PBE0-D3(BJ)": -67.6, "r²SCAN-D4": -78.7, "LC-ωPBE-D3(BJ)": -74.6, "CCSD(T)": -79.4, "ωB97M-V in C-PCM": -87.2}, "energy_without_thermal_terms_by_ωB97M-V_kJ_per_mol": -66.4}, "starts_in_the_search": 9240, "series": ["SiH₂(OH) bound to a dopant, in which what changes is the group that leaves", "SiH₂(OH)–AsH₂ with each etchant"], "structures_ang": {"the separate cluster": ["O -0.643 0.157 1.534", "Si -0.761 0.339 -0.118", "As 1.219 -0.132 -1.340", "H -0.331 -0.695 1.877", "H -1.839 -0.531 -0.658", "H -1.136 1.759 -0.305", "H 2.106 0.590 -0.330", "H 1.386 -1.488 -0.660"], "the reactants' complex": ["O -0.961 0.614 0.280", "Si -2.093 1.722 -0.029", "As -1.674 3.077 -1.958", "O 1.138 -3.129 0.420", "N 1.133 0.287 -1.337", "O 0.829 0.752 2.223", "O -1.334 -1.986 0.340", "O 2.642 -0.834 0.831", "H 0.246 0.451 -0.753", "H -2.262 2.691 1.097", "H -3.437 1.112 -0.269", "H -1.327 1.877 -2.837", "H -0.217 3.327 -1.579", "H 1.122 -3.775 1.142", "H -1.236 -0.984 0.300", "H 1.854 -0.111 -0.698", "H 1.462 1.172 -1.735", "H 0.943 -0.371 -2.099", "H 0.444 0.354 3.018", "H 0.100 0.723 1.534", "H 0.221 -2.748 0.395", "H -1.826 -2.226 -0.459", "H 2.062 -0.299 1.423", "H 2.172 -1.697 0.750"], "saddle 1": ["O -0.625 -0.887 1.234", "Si 0.717 0.299 1.081", "As 0.144 0.800 -1.189", "O -1.198 -2.630 -0.856", "N 3.900 0.886 -0.871", "O -3.196 -0.075 1.016", "O -3.707 -1.374 -1.352", "O 2.258 1.528 0.910", "H -0.554 -1.437 2.030", "H 0.278 1.159 2.211", "H 1.778 -0.714 1.320", "H 0.249 2.311 -1.028", "H -1.367 0.786 -1.009", "H -2.066 -2.267 -1.133", "H -0.935 -2.037 -0.114", "H 3.795 1.467 -1.707", "H 3.743 -0.087 -1.151", "H 4.870 0.966 -0.555", "H -3.679 -0.452 1.766", "H -2.250 -0.358 1.146", "H -3.595 -0.863 -0.512", "H -3.618 -0.715 -2.056", "H 3.054 1.241 0.055", "H 2.004 2.453 0.764"], "intermediate 1": ["O 0.544 -1.551 -0.014", "Si 0.526 -1.002 -1.670", "As 0.462 -0.307 -4.292", "O -1.530 1.195 2.669", "N -1.813 -1.285 1.334", "O -0.156 0.510 -1.269", "O 0.488 1.886 0.957", "O 2.227 -0.097 1.723", "H 1.190 -1.098 0.572", "H -0.362 -2.110 -2.106", "H 1.995 -1.082 -1.893", "H -0.967 0.235 -4.423", "H 1.062 1.104 -4.244", "H -0.789 1.536 2.111", "H -1.159 1.113 3.561", "H -1.756 -0.396 1.885", "H -1.981 -2.074 1.967", "H -0.901 -1.429 0.806", "H -0.297 1.064 -2.052", "H 0.241 1.442 0.101", "H 0.716 2.801 0.733", "H -2.591 -1.224 0.669", "H 1.733 0.728 1.506", "H 3.118 0.041 1.369"], "saddle 2": ["O 0.560 -1.596 0.017", "Si 0.545 -1.034 -1.599", "As 0.465 -0.193 -4.407", "O -1.545 1.224 2.615", "N -1.802 -1.317 1.422", "O -0.159 0.472 -1.276", "O 0.507 1.893 0.930", "O 2.166 -0.139 1.743", "H 1.192 -1.139 0.624", "H -0.314 -2.100 -2.153", "H 1.991 -1.046 -1.911", "H -0.971 0.326 -4.564", "H 1.033 1.232 -4.336", "H -0.795 1.560 2.066", "H -1.200 1.189 3.521", "H -1.747 -0.394 1.917", "H -1.939 -2.069 2.105", "H -0.908 -1.477 0.882", "H -0.272 0.985 -2.094", "H 0.256 1.454 0.075", "H 0.755 2.803 0.705", "H -2.598 -1.311 0.775", "H 1.706 0.703 1.513", "H 3.076 -0.024 1.430"], "intermediate 2": ["O -0.521 -1.613 -0.793", "Si 0.893 -2.227 -0.202", "As -0.532 0.141 -3.573", "O 1.826 -1.079 0.526", "N 0.930 1.486 -0.569", "O -2.499 -0.460 0.724", "O 1.008 0.002 2.820", "O -0.902 1.533 1.592", "H -0.486 -1.031 -1.626", "H 1.717 -2.768 -1.304", "H 0.499 -3.268 0.773", "H -0.944 1.575 -3.216", "H 0.924 0.562 -3.806", "H -1.376 2.273 1.999", "H 0.440 1.148 -1.426", "H 0.231 1.670 0.184", "H 1.462 2.335 -0.785", "H 1.558 0.732 -0.244", "H -1.828 -0.915 0.159", "H -1.592 0.878 1.302", "H 1.539 -0.734 1.421", "H 0.277 0.583 2.494", "H -3.209 -0.206 0.116", "H 0.587 -0.619 3.434"], "saddle 3": ["O -0.546 -1.590 -0.821", "Si 0.864 -2.162 -0.267", "As -0.628 -0.112 -3.516", "O 1.805 -0.994 0.460", "N 0.922 1.548 -0.511", "O -2.440 -0.382 0.594", "O 1.011 -0.025 2.845", "O -0.897 1.540 1.646", "H -0.554 -0.963 -1.931", "H 1.712 -2.665 -1.378", "H 0.624 -3.244 0.726", "H -1.005 1.263 -2.953", "H 0.859 0.249 -3.566", "H -1.399 2.255 2.065", "H 0.425 1.370 -1.397", "H 0.227 1.735 0.247", "H 1.557 2.343 -0.623", "H 1.448 0.689 -0.248", "H -1.741 -0.860 0.058", "H -1.566 0.891 1.288", "H 1.543 -0.709 1.379", "H 0.279 0.562 2.533", "H -3.086 -0.068 -0.057", "H 0.586 -0.672 3.429"], "the products' complex": ["O 0.092 -0.732 2.432", "Si 0.481 -1.897 1.306", "As -3.128 -0.547 -0.684", "O 1.425 -1.373 0.120", "N 0.449 -0.010 -1.894", "O -1.053 1.489 1.293", "O 1.009 2.363 -0.318", "O 2.968 0.715 0.535", "H -3.744 -1.720 0.066", "H 1.120 -2.961 2.135", "H -0.798 -2.446 0.755", "H -2.528 -1.431 -1.770", "H -4.395 -0.259 -1.481", "H 2.410 -0.122 0.435", "H 0.834 -0.634 -1.081", "H 0.536 0.977 -1.597", "H -0.536 -0.227 -2.072", "H 0.985 -0.158 -2.754", "H -0.328 0.088 2.066", "H -1.689 1.071 0.681", "H 1.802 1.877 0.038", "H -0.350 1.865 0.711", "H 3.166 0.780 1.481", "H 1.270 3.292 -0.402"], "saddle 4": ["O -0.144 -0.363 0.638", "Si 1.367 0.352 0.754", "As 1.763 0.009 3.163", "O -2.316 0.362 -0.834", "N 0.429 -1.720 -2.539", "O -0.886 2.372 -1.996", "O -1.335 -1.502 2.817", "O 1.170 0.613 -1.385", "H -0.523 -0.751 1.466", "H 1.433 1.829 0.687", "H 2.543 -0.425 0.299", "H 0.886 1.161 3.650", "H 3.029 0.867 3.156", "H -1.538 0.085 -0.286", "H -2.988 0.643 -0.194", "H 0.760 -1.876 -3.495", "H -0.592 -1.788 -2.567", "H 0.759 -2.512 -1.982", "H -1.536 1.716 -1.640", "H -1.073 2.428 -2.945", "H -0.645 -1.650 3.485", "H -1.944 -0.874 3.237", "H 0.898 -0.252 -1.848", "H 0.484 1.277 -1.639"], "intermediate 3": ["O -0.035 -0.083 1.505", "Si 1.603 0.347 1.362", "As 2.218 -0.122 3.753", "O -1.779 -1.385 -0.156", "N 0.746 -1.365 -2.008", "O -0.751 2.428 -1.032", "O -2.441 0.523 -1.992", "O 1.242 0.717 -0.499", "H -0.270 -0.340 2.410", "H 1.991 1.776 1.482", "H 2.592 -0.641 0.859", "H 1.578 -1.507 3.871", "H 1.032 0.574 4.424", "H -2.511 -1.666 0.412", "H -1.144 -0.924 0.447", "H 0.598 -1.130 -2.993", "H -0.118 -1.795 -1.666", "H 1.476 -2.080 -1.978", "H -1.417 1.806 -1.427", "H -0.530 3.052 -1.740", "H -2.274 -0.193 -1.327", "H -3.382 0.739 -1.903", "H 1.052 -0.114 -1.114", "H 0.524 1.387 -0.691"], "saddle 5": ["O -0.047 -0.061 1.518", "Si 1.589 0.361 1.296", "As 2.244 -0.126 3.713", "O -1.704 -1.438 -0.156", "N 0.733 -1.261 -2.001", "O -0.796 2.430 -1.031", "O -2.467 0.478 -1.945", "O 1.214 0.703 -0.495", "H -0.242 -0.309 2.434", "H 2.007 1.778 1.468", "H 2.578 -0.650 0.833", "H 1.600 -1.508 3.855", "H 1.083 0.574 4.425", "H -2.409 -1.815 0.391", "H -1.113 -0.953 0.474", "H -0.105 -1.731 -1.645", "H 1.494 -1.944 -2.025", "H 0.545 -0.976 -2.966", "H -1.453 1.787 -1.405", "H -0.592 3.038 -1.757", "H -2.266 -0.242 -1.294", "H -3.409 0.672 -1.827", "H 1.007 -0.187 -1.184", "H 0.508 1.381 -0.679"]}, "run_times": ["search by a learned potential (OrbMol-v2) plus a model of solvation (24 atoms): 683 s on 32 vCPUs (AMD EPYC).", "convergence of saddles, with the descents to their ends, by B3LYP-D4 in C-PCM water, in PySCF, 6 runs (24 atoms): 277 to 1,663 s each on 8 vCPUs (AMD EPYC, Intel Xeon).", "relaxation of the lowest candidates by B3LYP-D4 in C-PCM water, in PySCF, 5 runs (24 atoms): 359 to 599 s each on 8 vCPUs (AMD EPYC, Intel Xeon).", "vibrations by B3LYP-D4 in C-PCM water, in PySCF, 10 runs (24 atoms): 459 to 638 s each on 16 vCPUs (AMD EPYC, Intel Xeon).", "def2-TZVPD single points in PySCF, in four functionals in SMD water, and in ωB97M-V also in C-PCM and a vacuum, 16 runs (3 to 24 atoms): 18 to 643 s each on 4 vCPUs (AMD EPYC, Intel Xeon).", "search by a learned potential (OrbMol-v2) plus a model of solvation, 4 runs (3 to 8 atoms): 10 to 135 s each on 4 vCPUs (AMD EPYC).", "relaxation of the lowest candidates by B3LYP-D4 in C-PCM water, in PySCF, 5 runs (3 to 16 atoms): 17 to 155 s each on 4 vCPUs (AMD EPYC, Intel Xeon).", "vibrations by B3LYP-D4 in C-PCM water, in PySCF, 5 runs (3 to 16 atoms): 7 to 267 s each on 4 vCPUs (AMD EPYC).", "search by a learned potential (OrbMol-v2) plus a model of solvation (16 atoms): 433 s on 16 vCPUs (AMD EPYC)."]}